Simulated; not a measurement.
{"formula": "C13H16N2O6", "space_group": "P-1", "property": "effective masses", "method": {"name": "r²SCAN+rVV10 without spin–orbit coupling or phonons, as the bare bands' conductivity masses, averaged over each edge's carriers at 300 K", "program": "The DFT code and BoltzTraP2 26.3.1"}, "notes": ["A carrier's mass is the harmonic mean over directions.", "The distance to the next band is the least at one k-point, among the states within 0.1 eV of the edge.", "A density-of-states mass gives the effective density of states at 300 K, and can lie under the conductivity mass where a band isn't parabolic.", "Values are capped at 50 mₑ. A heavier mass is only rough, and the interpolation's noise can make it far too light.", "Coordinates of k are in the reciprocal axes of the conventional cell.", "The remaining notes are on the crystal's structure and ground state.", "In a crystal of molecules, the gap in r²SCAN+rVV10 was typically 35 to 45% narrower than by G₀W₀ in our tests."], "structure": {"cell": {"a": 8.209, "b": 8.845, "c": 10.775, "alpha": 69.28, "beta": 79.95, "gamma": 63.43}, "sites": [["C", "2i", 0.0351, 0.1415, 0.1122], ["C", "2i", 0.0302, 0.764, 0.4588], ["C", "2i", 0.0252, 0.272, 0.2838], ["C", "2i", 0.0731, 0.7648, 0.5861], ["C", "2i", 0.0918, 0.7414, 0.8041], ["C", "2i", 0.1826, 0.2593, 0.6467], ["C", "2i", 0.2183, 0.1232, 0.2814], ["C", "2i", 0.2304, 0.085, 0.1508], ["C", "2i", 0.2837, 0.2065, 0.0317], ["C", "2i", 0.3486, 0.298, 0.6101], ["C", "2i", 0.3599, 0.6325, 0.112], ["C", "2i", 0.3796, 0.4792, 0.2364], ["C", "2i", 0.4609, 0.2167, 0.0156], ["H", "2i", 0.0021, 0.9651, 0.8808], ["H", "2i", 0.0248, 0.4038, 0.2501], ["H", "2i", 0.0723, 0.3557, 0.6885], ["H", "2i", 0.1862, 0.6128, 0.8656], ["H", "2i", 0.2327, 0.0034, 0.364], ["H", "2i", 0.213, 0.1266, 0.717], ["H", "2i", 0.2487, 0.4711, 0.2631], ["H", "2i", 0.3214, 0.9462, 0.1612], ["H", "2i", 0.2516, 0.7569, 0.1218], ["H", "2i", 0.3252, 0.1606, 0.2885], ["H", "2i", 0.3167, 0.4312, 0.5399], ["H", "2i", 0.3338, 0.612, 0.0247], ["H", "2i", 0.4005, 0.2904, 0.6998], ["H", "2i", 0.4186, 0.5004, 0.3184], ["H", "2i", 0.4556, 0.2022, 0.566], ["H", "2i", 0.4819, 0.3534, 0.2244], ["O", "2i", 0.022, 0.2515, 0.9725], ["O", "2i", 0.1149, 0.7905, 0.3553], ["O", "2i", 0.1172, 0.2685, 0.5257], ["O", "2i", 0.2025, 0.8252, 0.7109], ["O", "2i", 0.4141, 0.8893, 0.9095], ["O", "2i", 0.4678, 0.3509, 0.9107], ["N", "2i", 0.168, 0.2951, 0.9378], ["N", "2i", 0.1914, 0.8225, 0.5865]], "relaxed_in": "r²SCAN+rVV10", "starting_structure": "a measured one from the Crystallography Open Database"}, "values": {"electron_mass_mₑ": 14, "electron_masses_by_direction_mₑ": {"at 4° from [01−1]": 5.8, "at 13° from a": 28, "at 23° from [1−1−1]": "over 50"}, "electron_density_of_states_mass_mₑ": 11, "effective_density_of_conduction_states_at_300_K_per_cm3": 8.6e+20, "conduction_bottom_at": "zone-boundary point k = (0, 0.5, 0.5)", "distance_to_the_next_conduction_band_eV": 0.03, "hole_mass_mₑ": "over 50", "hole_masses_by_direction_mₑ": {"at 13° from [1−10]": 26, "at 19° from the normal to the ab plane": "over 50", "at 14° from [110]": "over 50"}, "hole_density_of_states_mass_mₑ": 15, "effective_density_of_valence_states_at_300_K_per_cm3": 1.4e+21, "valence_top_at": "zone-boundary point k = (0, 0, 0.5)", "distance_to_the_next_valence_band_eV": 0.16}, "ground_state": {"method": "r²SCAN+rVV10", "program": "dft", "energy_above_hull_meV_per_atom": 311, "magnetic_order": "none"}, "notes_on_the_results": {"notes": ["Electrons, whose edge lies at the zone-boundary point k = (0, 0.5, 0.5): 5.78 mₑ at 4° from [01−1], 28.1 at 13° from a and 130 at 23° from [1−1−1], with a harmonic mean of 13.9. Their density-of-states mass, with all bands and valleys, is 10.5 mₑ. At the edge's own wavevector, the next band lies 0.11 eV higher. Among the states within 0.1 eV of the edge, that vertical distance falls to about 0.03 eV.", "Holes, whose edge lies at the zone-boundary point k = (0, 0, 0.5): 26.5 mₑ at 13° from [1−10], 76 at 19° from the normal to the ab plane and 310 at 14° from [110], with a harmonic mean of 55. Their density-of-states mass, with all bands and valleys, is 14.8 mₑ. At the edge's own wavevector, the next band lies 0.28 eV lower. Among the states within 0.1 eV of the edge, that vertical distance falls to about 0.16 eV.", "The remaining notes are on the crystal's structure and ground state.", "Its volume ends 9% smaller than in the measured structure from which it began. The calculation leaves out thermal and zero-point expansion."], "on_the_method": {"known_error": "We have no test on crystals of molecules or on bands as narrow as its electrons' and holes', whose masses depend strongly on the functional, and whose real carriers often hop as small polarons."}}, "run_times": {"this_property": ["r²SCAN+rVV10 single point with band energies, 5 runs (74 atoms, 18 k-points): from 22 s (bands at 7 k-points) to 2.6 min (bands at 320 k-points) on 16 vCPUs (Intel Xeon), summing to 7.7 min.", "BoltzTraP2, band interpolation and Boltzmann transport (74 atoms, 7 bands, 327 irreducible k-points): 4 s on 4 vCPUs (AMD EPYC).", "Together these used 2.0 vCPU-hours."]}}